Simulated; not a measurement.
{"formula": "Ba3FeRu2O9", "space_group": "P6_3/mmc", "property": "relaxed structure and formation energy", "method": {"name": "r²SCAN+U (U = 2.5 eV on Fe)", "program": "dft", "known_error": "On oxides and halides with a U in our tests, it missed measured formation enthalpies by 0.03 eV per atom and volumes by 1% on average. Its competing phases and elements may have used one too. Put on one zero, their energies agreed within 0.13 meV per atom in nine of ten, but about one magnetic run in fifty ended in another state."}, "notes": ["A learned potential took the relaxation's first steps, and DFT finished it. No distortion of lower symmetry was looked for, except any that an order of spins or orbitals brings, so the crystal may be unstable against one.", "The hull is built from a list of measured and predicted phases of these elements, in the same method. Most of those were relaxed by a learned potential and then loosely by DFT, which in a few left the potential's cell as it was.", "The energies of the metals with a U, and of O₂, F₂ and Cl₂, each have a shift that is fitted to measured formation enthalpies.", "The states at the Fermi level are averaged over about 0.1 eV.", "A label such as Ba1 counts that element's sites, in the structure's order.", "The formation energy is relative to bcc Ba, Fe's fitted energy, hcp Ru and O₂'s fitted energy.", "The relaxed crystal is itself among the listed phases, one from the Materials Project.", "The calculation leaves out spin–orbit coupling, which is strong on Ru, and can change or remove the moments, and with them the order and any gap.", "r²SCAN+U can choose the wrong magnetic order, or give one to a crystal that really has none."], "caution": "Some of these results are doubtful; see the notes after them.", "structure": {"cell": {"a": 5.74, "c": 14.146}, "sites": [["Ba", "2b", 0, 0, 0.25], ["Ba", "4f", "1/3", "2/3", 0.0897], ["Fe", "2a", 0, 0, 0], ["Ru", "4f", "1/3", "2/3", 0.6557], ["O", "6h", 0.5144, 0.0288, 0.25], ["O", "12k", 0.1689, 0.3378, 0.5813]], "relaxed_in": "r²SCAN+U (U = 2.5 eV on Fe)", "before_relaxation": {"source": "a calculated one from the Materials Project", "space_group": "P6_3/mmc", "cell": {"a": 5.813, "c": 14.139}, "sites": [["Ba", "2b", 0, 0, 0.25], ["Ba", "4f", "1/3", "2/3", 0.089], ["Fe", "2a", 0, 0, 0], ["Ru", "4f", "1/3", "2/3", 0.6603], ["O", "6h", 0.509, 0.018, 0.25], ["O", "12k", 0.1686, 0.3372, 0.5822]]}}, "values": {"formation_energy_eV_per_atom": -2.23, "energy_above_hull_meV_per_atom": 0, "band_gap_eV": 0.0, "states_at_fermi_level_per_eV_per_atom": 0.22, "unenhanced_sommerfeld_coefficient_mJ_per_K2_per_mol_of_atoms": 0.51, "density_g_per_cm3": 6.7, "volume_Å3_per_atom": 13.45, "magnetic_order": "antiferromagnetic", "kind_of_order_is_decided_in_this_method": true, "net_moment_μB_per_formula_unit": 0.0, "dimensions_of_bonding": 3, "is_polar": false, "nearest_neighbours_Å": {"Ru–O": 1.94, "Fe–O": 2.04, "Ba–O": 2.87}, "neighbours": {"Ba1": "12 O (6 at 2.87 and 6 at 2.92 Å) [BaO₁₂ anticuboctahedron]", "Ba2": "12 O (6 at 2.87, 3 at 2.90 and 3 at 2.92 Å) [BaO₁₂ cuboctahedron]", "Fe": "6 O at 2.04 Å [FeO₆ octahedron]", "Ru": "6 O (3 at 1.94 and 3 at 2.02 Å) [RuO₆ octahedron, angles 81 to 93°]", "O1": "2 Ru at 2.02 Å (83° apart) and 4 Ba (2 at 2.87 and 2 at 2.90 Å)", "O2": "1 Ru at 1.94 Å, 1 Fe at 2.04 Å (Ru–O–Fe 178°) and 4 Ba (2 at 2.87 and 2 at 2.92 Å)"}, "shortest_distances_of_other_pairs_Å": {"Ru–Ru": 2.67, "Ba–Ru": 3.44, "Ba–Fe": 3.54, "Fe–Ru": 3.98}, "lowest_mixture_of_other_formulas": [{"formula": "Ba2FeRuO6", "space_group": "Fm-3m", "share_of_atoms": 0.667, "formation_energy_eV_per_atom": -2.259, "structure_is_from": "our own calculations"}, {"formula": "BaRuO3", "space_group": "R-3m", "share_of_atoms": 0.333, "formation_energy_eV_per_atom": -2.131, "structure_is_from": "the Materials Project"}], "energy_above_that_mixture_meV_per_atom": -13}, "notes_on_the_results": {"notes": ["Through its 12 O, Ba1 shares faces with 6 Ba, 2 Fe and 6 Ru, and corners with 12 Ba. Through its 12 O, Ba2 shares faces with 7 Ba, 3 Fe and 4 Ru, and corners with 9 Ba and 3 Ru. Through its 6 O, Fe shares faces with 8 Ba, and corners with 6 Ru. Through its 6 O, Ru shares faces with 7 Ba and 1 Ru, and corners with 3 Ba and 3 Fe.", "Another structure of this formula, one from the Materials Project in space group P6_3mc, lies 8 meV per atom above the crystal.", "The Ru ions lie on a symmetry axis and, by a rough count from the net moment, may have their d level partly filled, and no run started from a Jahn–Teller distortion that alternates from ion to ion. So r²SCAN+U could have missed a gap that needs such a distortion, or an order of the orbitals or charges.", "Occupations of the d shells' natural orbitals, out of 1 for each spin, with U = 2.5 eV on Fe: Fe, majority 1.00 × 3, 0.98 × 2 and minority 0.19 × 4, 0.16.", "The electrons with a U may settle in several states, and this is the lowest that a search found in this cell.", "Its Fermi level lies about 0.2 eV above a gap of about 0.6 eV, with 2 electrons between them for every 30 atoms.", "The crystal comes out as a metal with its U, which suits insulators: a U favours moments, and an order of charges or orbitals that would open a gap can be missed."]}, "run_times": {"relaxation_and_ground_state": ["The learned potential PET-OMat, first guess at the structure, which DFT may not use (30 atoms): 16 s on 4 vCPUs (AMD EPYC).", "r²SCAN+U single point, 10 runs (30 atoms): from 20 s (50 k-points, light settings) to 51 s (50 k-points, spin-polarised, light settings) on 4 vCPUs (AMD EPYC), summing to 5.7 min.", "r²SCAN+U single point, 25 runs (spin-polarised): from 14 s (30 atoms, 50 k-points, light settings) to 1.9 min (120 atoms, 24 k-points, light settings) on 16 vCPUs, summing to 12 min.", "r²SCAN+U search for the lowest filling of the orbitals, 2 runs (30 atoms, spin-polarised, light settings): 23 s (9 k-points) and 67 s (18 k-points) on 4 vCPUs (AMD EPYC).", "r²SCAN+U relaxation, 5 runs (spin-polarised): from 34 s (30 atoms, 147 k-points, 7 steps) to 2.1 min (60 atoms, 48 k-points, 6 steps) on 16 vCPUs (AMD EPYC), summing to 6.0 min.", "r²SCAN+U single point with band energies (30 atoms, 324 k-points, bands at 99 k-points, spin-polarised): 81 s on 16 vCPUs (AMD EPYC).", "Together these used 5.7 vCPU-hours."]}}